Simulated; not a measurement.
{"formula": "Tl3Mg2US6", "space_group": "C2/m", "property": "orbital make-up of the electronic states", "method": {"name": "r²SCAN, with Löwdin's projections of the states", "program": "our DFT code", "known_error": "In our tests on 61 crystals, our DFT code and VASP agreed within 0.05 eV on a centre and 1 point on a share nine times in ten, but another choice of orbitals often changes a share by 10 to 60% of itself, and typically moves a centre by 0.1 eV, or by 0.3 for an early metal's d and 0.7 for a metal's p."}, "notes": ["Our DFT code projects the states on free atoms' orbitals, made orthogonal by Löwdin's method, and our own script averages over energy, so counts and shares are approximate.", "A shell's centre is the mean energy of the middle 80% of its filled states, over all its element's atoms, and its marks are the means around their 10% and 90% points. Its count includes its share of the bonds, so a formally empty shell has one too.", "Energies are from the valence-band top, and states are counted down to −12 eV, or −17 for Tl 6s, Tl 6p, U 6d and S 3p. A shell may have gaps between its marks, so its centre is a mean and needn't be a level. Weight in a distant band can pull a mark far out, and the centre too.", "In reality the 5f states of U are much changed by spin–orbit coupling and by correlation, which are left out, so their figures are only a rough guide.", "The shares of the highest filled and the lowest empty state are means over any states that are degenerate with them. Those within 0.3 eV can differ, since a flatter band nearby can outweigh that state.", "The rest of the states lies in shells that aren't named, such as most elements' outer s, or in no orbital, as between the atoms. Most metals' empty p shells aren't projected on, so their neighbours' counts and shares take in part of that weight.", "The d shell of U is wide enough to take in part of the neighbours' states, so its weight in the filled states can be too high.", "These states are calculated without spin–orbit coupling, which would split Tl 6p.", "The remaining notes are on the crystal's structure and ground state.", "A partly filled 5f shell has several states in r²SCAN, and a calculation can end in one that is up to 0.1 eV per atom above the lowest, with another gap and another ranking of the magnetic orders.", "The ground state's moments on uranium are the spins alone, without the orbital moments that spin–orbit coupling brings. The real moments on uranium, and their order, may be quite different, or they may vanish.", "r²SCAN puts the filled 5f levels of uranium too high and the empty ones too low, so the real gap may be much wider than r²SCAN's.", "With spin–orbit coupling a gap in r²SCAN is usually too narrow, so it needn't be nearer the real one than the gap without.", "r²SCAN can choose the wrong magnetic order, or give one to a crystal that really has none."], "structure": {"cell": {"a": 6.658, "b": 11.537, "c": 7.83, "beta": 106.38}, "sites": [["Tl", "2a", 0, 0, 0], ["Tl", "4g", 0, 0.3319, 0], ["Mg", "4h", 0, 0.1666, 0.5], ["U", "2d", 0, 0.5, 0.5], ["S", "4i", 0.2339, 0, 0.6933], ["S", "8j", 0.2291, 0.3349, 0.6911]], "relaxed_in": "r²SCAN", "starting_structure": "a calculated one from the Alexandria database"}, "values": {"filled_shells": {"Tl 6s": {"electrons_per_atom": 1.8, "centre_eV": -4.21, "lower_mark_eV": -6.0, "upper_mark_eV": -0.8}, "Tl 6p": {"electrons_per_atom": 0.9, "centre_eV": null, "lower_mark_eV": null, "upper_mark_eV": -1.4}, "U 6d": {"electrons_per_atom": 2.7, "centre_eV": null, "lower_mark_eV": null, "upper_mark_eV": -1.5}, "U 5f": {"electrons_per_atom": 2.8, "centre_eV": -0.8, "lower_mark_eV": -2.4, "upper_mark_eV": 0.0}, "S 3p": {"electrons_per_atom": 4.8, "centre_eV": -2.05, "lower_mark_eV": -4.0, "upper_mark_eV": -0.8}}, "shares_within_0.3_eV_of_the_valence_band_top_percent": {"U 5f": 90, "S 3p": 7, "Tl 6s": 2, "the rest": 1}, "shares_within_0.3_eV_of_the_conduction_band_bottom_percent": {"U 5f": 68, "S 3p": 20, "Tl 6p": 7, "Tl 6s": 1, "the rest": 4}, "shares_of_the_highest_filled_state_percent": {"U 5f": 97, "S 3p": 2, "Tl 6s": 1}, "shares_of_the_lowest_empty_state_percent": {"U 5f": 62, "S 3p": 21, "Tl 6p": 11, "Tl 6s": 1, "the rest": 5}}, "ground_state": {"method": "r²SCAN", "program": "our DFT code", "energy_above_hull_meV_per_atom": 0, "magnetic_order": "antiferromagnetic"}, "notes_on_the_results": {"notes": ["Part of Tl 6p lies far down, among the s bands, which pull its lower mark down to −11.9 eV, and can pull its centre too, which comes out at −4.65 eV, so neither is given as a value.", "Part of U 6d lies far down, among the s bands, which pull its lower mark down to −12.1 eV, and can pull its centre too, which comes out at −4.72 eV, so neither is given as a value."]}, "run_times": {"this_property": ["Our DFT code, r²SCAN single point with density of states (24 atoms, 75 k-points, 400-point k-mesh for the density of states, spin-polarised): 2.3 min on 16 vCPUs (Intel Xeon)."]}}